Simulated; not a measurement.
{"formula": "Fe2RhO", "space_group": "P3m1", "property": "Bader charges", "method": {"name": "r²SCAN, with Bader's analysis of the density", "program": "our DFT code", "known_error": "In our tests on over 100 crystals, our DFT code's and VASP's mean charges of an element differed by 0.01 e in the median, and by about 0.3 e at most, in perchlorates, where our DFT code's match a calculation with all the electrons."}, "notes": ["Sites are numbered by element in the order of the structure's list, and are given only where an element's atoms differ by 0.05 e or more.", "A Bader charge is not an oxidation state: in a salt it's usually smaller, and in an alloy it also counts how the atoms share the space.", "Our own script averages the atoms' charges, and gives any maximum of the density on a bond between two like atoms of a non-metal or metalloid to those atoms.", "Electrons between the atoms, as in an electride, count as an atom's unless the density has a maximum there.", "The remaining notes are on the crystal's structure and ground state.", "r²SCAN can give a metal moments that are too large, or that the real one lacks, and can choose the wrong order."], "caution": "The crystal's structure or ground state is in some doubt; see the notes after the results.", "structure": {"cell": {"a": 2.822, "c": 7.063}, "sites": [["Fe", "1a", 0, 0, 0], ["Fe", "1b", "1/3", "2/3", 0.426], ["Rh", "1c", "2/3", "1/3", 0.7146], ["O", "1a", 0, 0, 0.2635]], "relaxed_in": "r²SCAN", "starting_structure": "a calculated one from the Open Quantum Materials Database"}, "values": {"mean_charges_e": {"Fe": 0.9, "Rh": -0.58, "O": -1.22}, "charges_of_unlike_sites_e": {"Fe1": 0.65, "Fe2": 1.15}, "mean_basin_volumes_Å3": {"Fe": 10.8, "Rh": 16.6, "O": 10.6}}, "ground_state": {"method": "r²SCAN", "program": "our DFT code", "energy_above_hull_meV_per_atom": 229, "magnetic_order": "antiferromagnetic"}, "notes_on_the_results": {"notes": ["The remaining notes are on the crystal's structure and ground state.", "The ground state leaves out spin–orbit coupling, which is strong on Rh, and can change or remove the moments, and with them the order and any gap."]}, "run_times": {"this_property": ["Our DFT code, r²SCAN single point with Bader charges (8 atoms, 972 k-points, spin-polarised): 59 s on 4 vCPUs (AMD EPYC)."]}}